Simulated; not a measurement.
{"formula": "Ba8Ga7", "space_group": "P2_13", "property": "relaxed structure and formation energy", "method": {"name": "r²SCAN", "program": "dft", "known_error": "On alloys and other crystals with few anions or none in our tests, it missed measured formation enthalpies by 0.05 eV per atom and volumes by 1.5% on average. Its competing phases and elements may have used any of our builds. Put on one zero, their energies agreed within 0.13 meV per atom in nine of ten, but about one magnetic run in fifty ended in another state."}, "notes": ["A learned potential took the relaxation's first steps, and DFT finished it. No distortion of lower symmetry was looked for, except any that an order of spins or orbitals brings, so the crystal may be unstable against one.", "The hull is built from a list of measured and predicted phases of these elements, in the same method. Most of those were relaxed by a learned potential and then loosely by DFT, which in a few left the potential's cell as it was.", "A label such as Ba1 counts that element's sites, in the structure's order.", "The formation energy is relative to bcc Ba and α-Ga.", "Our list of phases has no other structure of this formula, so none was compared.", "r²SCAN can choose the wrong magnetic order, or give one to a crystal that really has none."], "caution": "Some of these results are doubtful; see the notes after them.", "values": {"formation_energy_eV_per_atom": -0.471, "energy_above_hull_meV_per_atom": 0, "cohesive_energy_eV_per_atom": 2.88, "band_gap_eV": 0.14, "gap_is_direct": true, "least_direct_gap_eV": 0.14, "density_g_per_cm3": 4.78, "volume_Å3_per_atom": 36.76, "magnetic_order": "antiferromagnetic", "kind_of_order_is_decided_in_this_method": true, "net_moment_μB_per_formula_unit": 0.0, "dimensions_of_bonding": 3, "is_polar": false, "nearest_neighbours_Å": {"Ga–Ga": 2.62, "Ba–Ga": 3.4}, "neighbours": {"Ba1": "6 Ga (3 at 3.56 and 3 at 3.63 Å) and 9 Ba (3 at 4.26, 3 at 4.41 and 3 at 4.47 Å)", "Ba2": "6 Ga (3 at 3.52 and 3 at 3.57 Å) and 6 Ba (3 at 4.14 and 3 at 4.22 Å)", "Ba3": "5 Ga at 3.40 to 3.68 Å and 9 Ba at 4.14 to 4.41 Å", "Ba4": "6 Ga at 3.40 to 3.72 Å and 9 Ba at 4.15 to 4.55 Å", "Ga1": "3 Ga at 2.73 Å and 6 Ba (3 at 3.46 and 3 at 3.68 Å)", "Ga2": "2 Ga at 2.62 Å (60° apart) and 7 Ba at 3.40 to 3.72 Å", "Ga3": "3 Ga (2 at 2.67 and 1 at 2.73 Å) and 6 Ba at 3.47 to 3.67 Å"}, "lowest_mixture_of_other_formulas": [{"formula": "BaGa", "space_group": "C2/m", "share_of_atoms": 0.667, "formation_energy_eV_per_atom": -0.481, "structure_is_from": "Alexandria"}, {"formula": "Ba3Ga2", "space_group": "C2/c", "share_of_atoms": 0.333, "formation_energy_eV_per_atom": -0.4, "structure_is_by_analogy": true}], "energy_above_that_mixture_meV_per_atom": -17}, "structure": {"cell": {"a": 13.018}, "sites": [["Ba", "4a", 0.0615, 0.0615, 0.0615], ["Ba", "4a", 0.4377, 0.4377, 0.4377], ["Ba", "12b", 0.0455, 0.7503, 0.1938], ["Ba", "12b", 0.0459, 0.7698, 0.6891], ["Ga", "4a", 0.8191, 0.8191, 0.8191], ["Ga", "12b", 0.0067, 0.832, 0.4385], ["Ga", "12b", 0.0119, 0.326, 0.5567]], "relaxed_in": "r²SCAN", "before_relaxation": {"source": "a calculated one from the Materials Project", "space_group": "P2_13", "cell": {"a": 13.065}, "sites": [["Ba", "4a", 0.0621, 0.0621, 0.0621], ["Ba", "4a", 0.4374, 0.4374, 0.4374], ["Ba", "12b", 0.0453, 0.7514, 0.1935], ["Ba", "12b", 0.0449, 0.7702, 0.6885], ["Ga", "4a", 0.819, 0.819, 0.819], ["Ga", "12b", 0.0065, 0.8321, 0.4376], ["Ga", "12b", 0.0117, 0.3263, 0.5573]]}}, "notes_on_the_results": {"notes": ["The relaxed crystal is itself among the listed phases, one from the Materials Project, and the Materials Project or the COD lists a sample in its space group.", "In its magnetic order, a distortion shifts atoms by up to 0.04 Å, which is averaged out in the structure that is given.", "The band gap is direct, at Γ.", "In r²SCAN, a gap as narrow as this crystal's is often half the real one, or less."]}, "run_times": {"relaxation_and_ground_state": ["The learned potential PET-MAD, first guess at the structure, which DFT may not use (60 atoms): 13 s on 4 vCPUs (AMD EPYC).", "r²SCAN single point, 15 runs: from 26 s (60 atoms, 4 k-points, spin-polarised) to 4.0 min (60 atoms, 3×3×3 k-mesh, spin-polarised, light settings) on 16 vCPUs (AMD EPYC), summing to 31 min.", "r²SCAN relaxation, 5 runs (60 atoms): from 56 s (3×3×3 k-mesh, 4 steps) to 6.2 min (3×3×3 k-mesh, spin-polarised, 4 steps) on 16 vCPUs (AMD EPYC), summing to 14 min.", "r²SCAN single point with band energies, 2 runs (60 atoms, 3×3×3 k-mesh, spin-polarised): 5.8 min (bands at 25 k-points) and 9.7 min (bands at 56 k-points) on 16 vCPUs (AMD EPYC).", "Together these used 16 vCPU-hours."]}}